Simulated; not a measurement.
{"formula": "ZnRhF6", "space_group": "R-3", "property": "lattice thermal conductivity", "of": {"temperature_K": 300}, "method": {"name": "the phonons' Boltzmann equation with three-phonon, four-phonon and isotope scattering but none by spins, and wave-like tunnelling between branches, on forces from r²SCAN", "program": "The DFT code, phono3py 4.13 and FourPhonon 1.3, with our own scripts for the force constants", "known_error": "Our test against measurement left out runs that failed such a check."}, "notes": ["The crystal is taken as perfectly ordered, and any mixing of its elements on one kind of site, as in a solid solution, would usually lower the conductivity, and greatly if their masses differ widely.", "The forces are those of the ferromagnetic state that was calculated, at 0 K. Heat that the spins carry is left out, and so is their scattering of phonons. That scattering would lower the lattice's part, above all where the spins are disordered. In our test at 300 K, MnF₂, MnO and MnTe, and NiO and Fe₂O₃ with a U, came out at 0.7 to 1.4 times their measured conductivities, but Cr₂O₃ at 3.4 times.", "Wavevectors q are in the reciprocal axes of the conventional cell.", "The remaining notes are on the crystal's structure and ground state.", "r²SCAN can choose the wrong magnetic order, or give one to a crystal that really has none."], "caution": "Some of these results are doubtful; see the notes after them.", "values": {"conductivity_W_per_m_K": null}, "structure": {"cell": {"a": 4.978, "c": 13.664}, "sites": [["Zn", "3a", 0, 0, 0], ["Rh", "3b", 0, 0, 0.5], ["F", "18f", 0.0118, 0.3628, 0.2486]], "relaxed_in": "r²SCAN", "starting_structure": "a calculated one from the Materials Project"}, "ground_state": {"method": "r²SCAN", "program": "dft", "energy_above_hull_meV_per_atom": 0, "magnetic_order": "ferromagnetic", "kind_of_order_is_decided_in_this_method": false}, "notes_on_the_results": {"notes": ["The conductivity isn't settled, since the fitted force constants miss the cubic forces by 27.5%, where the limit is 25%. That is a failure of the fit, which in a magnet or a metal can come of the electrons changing their state as the atoms move.", "The solution itself came to 4.32 W/(m K), as a mean over directions. That and the figures below may be far off, and count as no values. The force constants were fitted to the forces in 170 randomly displaced supercells, with Born charges found by perturbation theory with PBEsol+U, on the crystal as relaxed in that, with a U of 3.5 eV on Rh.", "By direction, the solution came to 3.91 W/(m K) in the plane of a and b, and 5.13 along c.", "The heat capacity is 2.84 MJ/(m³ K). In displacements as large as classical thermal motion's, the cubic forces are 20% of the harmonic ones. The strongest bonds set that figure, which says little of a loosely held atom. Over all the modes, most of which carry little heat, the phonons' widths are on average 4.6% of their frequencies. Four-phonon collisions make 11% of the scattering of those that carry the heat.", "Half of the heat is carried by phonons below 57 cm⁻¹, and nine tenths below 144, in a spectrum that reaches 661. Half is carried by free paths of over 15 nm, in modes that hold 1.8% of the heat capacity. Half is carried by phonons that are faster than 2.8 km/s, and half by those that live longer than 5.4 ps. These medians follow whichever modes still carry the heat, so more scattering can raise them.", "By frequency, in steps of 50 cm⁻¹ from zero, the shares of the heat are 42, 43, 6, 3, 1 and 2%, with 4% above 300. By branch, counted from the lowest at each wavevector, the first 6 carry 37, 30, 19, 2, 1 and 2%, and the other 18 together 8%.", "These are the 8 modes with the largest shares of the heat on this mesh of 1,089 wavevectors, each with its number of equivalent wavevectors, its frequency, speed and lifetime, and their joint share: branch 1 at q = (1/11, 0, 0), ×6, 18 cm⁻¹, 3.6 km/s, 48 ps, 6.0%; branch 2 at q = (1/11, 0, 0), ×6, 18 cm⁻¹, 3.9 km/s, 31 ps, 4.4%; branch 3 at q = (1/11, 0, 0), ×6, 28 cm⁻¹, 4.6 km/s, 14 ps, 2.8%; branch 3 at q = (0, 0, 1/3), ×2, 36 cm⁻¹, 4.4 km/s, 22 ps, 1.9%; branch 2 at q = (0, 1/11, 1/3), ×6, 24 cm⁻¹, 2.9 km/s, 19 ps, 1.6%; branch 1 at q = (0, 1/11, 1/3), ×6, 21 cm⁻¹, 2.4 km/s, 26 ps, 1.4%; branch 1 at q = (2/11, 0, 0), ×6, 36 cm⁻¹, 3.5 km/s, 16 ps, 1.4%; branch 3 at q = (1/11, 0, 1/3), ×6, 46 cm⁻¹, 4.2 km/s, 8.1 ps, 1.4%. The modes nearest Γ also stand for the longer waves that the mesh misses, so their shares, and those of the lowest frequencies, depend on the mesh.", "It would be 11% higher without four-phonon scattering, the same with one isotope of each element, and 1% higher by relaxation times. Tunnelling between modes gives 10% of it, or 0.41 W/(m K), which is left out of the shares of the heat above. Our own correction for the longest sound waves, which phono3py's mesh samples poorly, gives 9% of the conductivity. In grains of 100 nm, whose walls scatter every phonon, it is 3.47 W/(m K), or 80% as much. Of the heat in those grains, tunnelling aside, half is carried below 66 cm⁻¹ and nine tenths below 171, and the lowest three branches carry 82%. With the bulk crystal's tunnelling, the conductivity within such a grain is 3.11 W/(m K) along a, 3.11 along b and 4.18 along c. Tunnelling isn't calculated again for the mean values without four-phonon scattering, with one isotope of each element and in grains, but is held at 0.41 W/(m K).", "By the fitted force constants, the lowest optical mode at Γ is 136 cm⁻¹, with 100% of its kinetic energy on F; and the lowest mode of the waves that double the cell, at q = (0, 1/2, 1), is 65 cm⁻¹, with 38% of its kinetic energy on Rh, 31% on F and 31% on Zn.", "At 300 K its phonons are strongly damped. Heat then also shifts their frequencies, which is left out, and can change the value by a third or more.", "A separate calculation of its harmonic spectrum, by frozen waves, found no imaginary mode at its own wavevectors.", "The remaining notes are on the crystal's structure and ground state.", "The magnetic order is undecided, since the lowest states are too close to rank with confidence.", "The gap depends on the order: in r²SCAN and on the same k-points, another state, with opposed spins and no net moment, has a gap that is 0.06 eV wider.", "Without a U, the gap in r²SCAN of a compound with moments on an open d shell can be several times too narrow.", "The ground state leaves out spin–orbit coupling, which is strong on Rh, and can change or remove the moments, and with them the order and any gap."]}, "run_times": {"this_property": ["Drawing of randomly displaced supercells: 1 s on 4 vCPUs (Intel Xeon).", "r²SCAN single point, 174 runs (spin-polarised): from 25 s (24 atoms, 60 k-points) to 3.6 min (40 atoms, 98 k-points) on 16 vCPUs (AMD EPYC), summing to 3.4 h.", "PBEsol+U single point, 6 runs (8 atoms, spin-polarised): from 5 s (4×4×4 k-mesh, light settings) to 13 s (8×8×8 k-mesh) on 4 vCPUs (AMD EPYC), summing to 46 s.", "PBEsol+U search for the lowest filling of the orbitals, 2 runs (8 atoms, 3×3×3 k-mesh, spin-polarised, light settings): 3 to 13 s each on 4 vCPUs (AMD EPYC).", "PBEsol+U relaxation (8 atoms, 6×6×6 k-mesh, spin-polarised, 6 steps): 15 s on 4 vCPUs (AMD EPYC).", "PBEsol+U single point with band energies (8 atoms, 432 k-points, bands at 247 k-points, spin-polarised): 11 s on 16 vCPUs (AMD EPYC).", "PBEsol+U single point with band energies (8 atoms, 432 k-points, bands at 41 k-points, spin-polarised): 13 s on 4 vCPUs (AMD EPYC).", "PBEsol+U DFPT permittivity and Born charges with their ground state (8 atoms, 6×6×6 k-mesh, 6×6×6 k-mesh for the field's response in a reduced basis, 8×8×8 k-mesh for the sum of the electric susceptibility, spin-polarised): 1.8 min on 16 vCPUs (AMD EPYC).", "phono3py and FourPhonon, phonon Boltzmann transport with three-phonon scattering and randomly sampled four-phonon processes, after a fit of force constants to given forces (8 atoms, 1,089 three-phonon q-points): 3.2 min on 16 vCPUs (AMD EPYC).", "Together these used 56 vCPU-hours."]}}